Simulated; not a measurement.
{"formula": "MgTi3N", "space_group": "Cmcm", "property": "optical response and colour of a metal", "method": {"name": "r²SCAN", "program": "dft", "known_error": "In our tests on 21 metals, its reflectance near 633 nm missed the measured one by 4 percentage points in the median, but by 19 to 28 in copper, TiN and AuAl₂, and in an earlier test by 38 in VN."}, "notes": ["The spectrum is that of independent particles, without local fields or spin–orbit coupling. The free electrons' damping isn't calculated, but taken as 0.1 eV. The transitions between bands are smeared by 0.1 eV, and their lifetimes, which would smooth peaks and dips, are left out.", "A reflectance is a flat surface's at normal incidence, and the colour is that of its mirror reflection in daylight. They and ε are means over polarisations. The film is free-standing and has that mean ε, and the sunlight is AM1.5G. The sphere is far smaller than the wavelength, and a value for a range is a mean over photon energy.", "The lowest plasmon is taken as the first energy at which ε₁ rises through zero with an ε₂ under 2, or under 5 if that zero is sharp. The strongest peak of energy loss can lie far higher. Over 8 eV ε₁ often grazes zero, so the plasmon can be many eV wide, and another zero could have counted. Its energy hasn't been tested against measurement."], "values": {"unscreened_plasma_energy_of_free_electrons_eV": 2.69, "least_unscreened_plasma_energy_over_polarisations_eV": 2.04, "polarisation_of_plasmon_and_onset": "along a", "lowest_plasmon_eV": 14.54, "interband_onset_eV": null, "reflectance_percent": {"450 nm": 48, "550 nm": 53, "633 nm": 55, "650 nm": 56}, "permittivity_at_633_nm": {"ε1": -1.4, "ε2": 20}, "interband_ε2": {"0.5 eV": 45, "0.75 eV": 29, "1 eV": 28, "1.25 eV": 29, "1.5 eV": 26, "2 eV": 20, "3 eV": 10, "5 eV": 8.0}, "plasmonic_quality_−ε1/ε2_at_633_nm": 0.07, "colour_CIELAB": {"L*": 78, "a*": -1, "b*": 5, "C*": 5}, "sunlight_absorbed_by_an_opaque_piece_percent": 45, "daylight_through_a_10_nm_film_percent": 26, "width_of_hyperbolic_range_eV": 0.0, "absorption_of_a_small_sphere_in_water_um2_per_um3": {"400 to 700 nm": 19, "700 to 1350 nm": 4.8}, "mean_interband_ε2_from_800_to_2500_nm": 30}, "structure": {"cell": {"a": 3.044, "b": 11.653, "c": 8.499}, "sites": [["Mg", "4c", 0, 0.2552, 0.25], ["Ti", "4c", 0, 0.9787, 0.25], ["Ti", "8f", 0, 0.3856, 0.5273], ["N", "4a", 0, 0, 0]], "relaxed_in": "r²SCAN", "starting_structure": "a calculated one from the Alexandria database"}, "ground_state": {"method": "r²SCAN", "program": "dft", "energy_above_hull_meV_per_atom": 108, "magnetic_order": "none"}, "notes_on_the_results": {"notes": ["The free electrons' plasma energy is 2.69 eV (3.5 along a, 2.3 along b and 2.0 along c). The plasmon is given for light polarised along a, where the crystal conducts best. That polarisation's ε₁ first rises through zero at 0.96 eV, but with an ε₂ of 21 that is too damped to count as a plasmon. The lowest zero that is sharp, or has little loss, is the plasmon at 14.54 eV.", "Up to 8 eV, the mean ε₂ of the transitions between bands has a local peak of 8.9 at 5.2 eV. For light polarised along a, the ε₂ of the transitions between bands is already over 1 at 0.3 eV, the lowest energy that is looked at, so no onset is given. A clear window, in which it stays under 1 just above the plasmon, is looked for only where the plasmon lies under 5 eV.", "At 633 nm, by axis, ε is −2.0 + 18i along a, 0.14 + 22i along b and −2.3 + 21i along c. Depending on the polarisation, it reflects 54% along a, 55% along b and 57% along c, a contrast of 3 points.", "The absorption of a small sphere of it in water has no strong, clear peak between 0.5 and 5 eV, but rises to 49 μm² per μm³ by 5 eV. The sphere's plasmon needs ε₁ near −3.5 and a small ε₂.", "From 4.67 eV to 6.23 eV, ε₁ is negative for one polarisation and positive for another, and that is the widest of several such stretches. But to count as hyperbolic it has to be larger in size than ε₂ in both, and no such range is 0.05 eV wide. Within that stretch it comes nearest at 5.68 eV, where ε is 1.8 + 8.1i along a, −1.1 + 6.8i along b and −1.8 + 6.4i along c."]}, "run_times": {"this_property": ["r²SCAN single point with independent-particle optics (10 atoms, 432 k-points, 216-point k-mesh for the optics, 130 bands, k·p interpolation between the k-points): 2.3 min on 4 vCPUs (Intel Xeon)."]}}